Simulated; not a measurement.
{"formula": "Sr2ScZrO6", "space_group": "P2_1/c", "property": "band gap", "method": {"name": "HSE06, without phonons or spin–orbit coupling", "program": "dft", "known_error": "We have no test on such magnets, and in our tests on 44 magnetic insulators of 3d metals HSE06 missed the measured gap by 0.7 eV on average."}, "notes": ["The least direct gap is taken within one spin.", "HSE06's band edges were sought on its k-mesh, at points where the ground state's bands lie at or near their edges, and where its own levels pointed to a narrower gap. So a place that symmetry doesn't fix is usually taken from those bands, and is only rough.", "Coordinates of k are in the reciprocal axes of the conventional cell.", "The remaining notes are on the crystal's structure and ground state.", "r²SCAN can give a metal moments that are too large, or that the real one lacks, and can choose the wrong order."], "caution": "The crystal's structure or ground state is in some doubt; see the notes after the results.", "values": {"band_gap_eV": 0.09, "gap_type": "indirect, but nearly direct", "valence_top_at": "near k = (0.22, 0.36, 0.28)", "conduction_bottom_at": "zone-boundary point k = (0.5, 0, 0)", "least_direct_gap_eV": 0.11, "least_direct_gap_at": "zone-boundary point k = (0.5, 0, 0)", "sizes_of_the_largest_moments_within_atomic_spheres_μB": {"O": 0.24}}, "structure": {"cell": {"a": 5.78, "b": 5.831, "c": 10.018, "beta": 125.13}, "sites": [["Sr", "4e", 0.2423, 0.0311, 0.7494], ["Sc", "2a", 0, 0, 0], ["Zr", "2d", 0.5, 0, 0.5], ["O", "4e", 0.1799, 0.2166, 0.4635], ["O", "4e", 0.2468, 0.7181, 0.4625], ["O", "4e", 0.3208, 0.018, 0.2504]], "relaxed_in": "r²SCAN", "starting_structure": "a calculated one from the Alexandria database"}, "ground_state": {"method": "r²SCAN", "program": "dft", "energy_above_hull_meV_per_atom": 83, "band_gap_eV": 0.0, "magnetic_order": "ferromagnetic"}, "notes_on_the_results": {"notes": ["Both edges belong to the minority spin.", "The remaining notes are on the crystal's structure and ground state.", "The crystal's carriers and moments are those of holes in its anions' p bands. A functional without exact exchange spreads such holes too far, and so can a hybrid on the same symmetric structure. A real crystal would probably trap them, on single anions or in bonds between two, and not be a magnetic metal."]}, "run_times": {"this_property": ["HSE06 single point with band energies, 2 runs (20 atoms, 60 k-points, spin-polarised): 1.9 min (bands at 12 k-points) and 1.9 min (bands at 5 k-points) on 16 vCPUs (AMD EPYC)."]}}